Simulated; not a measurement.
{"formula": "BaCuSeF", "space_group": "P4/nmm", "property": "relaxed structure and ground state", "method": {"name": "RPBE", "program": "dft", "in_general": "The crystal is relaxed with density functional theory in a plane-wave PAW code, using RPBE, a GGA functional, with spin. DFT starts from a learned potential's guess (PET-MAD or PET-OMat) where that lies near the starting structure, and from the starting structure too where the guess goes far. A few collinear magnetic orders are tried wherever a moment survives, and the relaxation keeps the starting symmetry unless such an order lowers it. All this is at 0 K, for perfectly ordered crystals, without zero-point energy, spin–orbit coupling, a Hubbard U or long-range dispersion forces."}, "structure": {"origin_choice": 2, "cell": {"a": 4.32, "c": 9.378}, "sites": [["Ba", "2c", 0.25, 0.25, 0.3288], ["Cu", "2a", 0.75, 0.25, 0], ["Se", "2c", 0.25, 0.25, 0.8489], ["F", "2b", 0.75, 0.25, 0.5]], "relaxed_in": "RPBE", "starting_structure": "a calculated one from the Materials Project", "before_relaxation": {"space_group": "P4/nmm", "origin_choice": 2, "cell": {"a": 4.264, "c": 9.247}, "sites": [["Ba", "2c", 0.25, 0.25, 0.3276], ["Cu", "2a", 0.75, 0.25, 0], ["Se", "2c", 0.25, 0.25, 0.8488], ["F", "2b", 0.75, 0.25, 0.5]]}}, "values": {"volume_Å3_per_atom": 21.87, "density_g_per_cm3": 5.67, "formation_energy_eV_per_atom": -1.952, "band_gap_eV": 1.38, "least_direct_gap_eV": 1.38, "magnetic_order": "none"}, "notes_on_the_results": {"notes": ["Relaxed BaCuSeF: space group P4/nmm, 8 atoms in the primitive cell, 21.87 Å³ per atom, 5.67 g/cm³", "Neighbours: Ba has 4 F at 2.69 Å and 4 Se at 3.48 Å [BaF₄Se₄ square antiprism]. Cu has 4 Se at 2.58 Å and 4 Cu at 3.05 Å [CuSe₄ tetrahedron]. Se has 4 Cu at 2.58 Å and 4 Ba at 3.48 Å. F has 4 Ba at 2.69 Å. The shortest Ba–Cu distance is 3.76 Å.", "Formation energy: −1.952 eV per atom, from bcc Ba (space group Im-3m), fcc Cu (space group Fm-3m), trigonal Se (space group P3_121) and F₂ molecules.", "Magnetism: no moments survive from a start with parallel spins.", "Band gap (RPBE): 1.38 eV, direct, at Γ."]}, "run_times": {"this_calculation": ["RPBE single point, 2 runs (8 atoms): 9 s (216 k-points) and 16 s (64 k-points, spin-polarised) on 4 vCPUs (AMD EPYC).", "RPBE relaxation (8 atoms, 64 k-points, 6 steps): 12 s on 4 vCPUs (AMD EPYC).", "RPBE single point with band energies, 2 runs (8 atoms, 64 k-points): 4 s (bands at 3 k-points) and 7 s (bands at 58 k-points) on 4 vCPUs (AMD EPYC).", "Together these used 3.2 vCPU-minutes."]}}